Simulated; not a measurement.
{"material": "amorphous Sn₆₈In₂₁Al₁₁ oxide", "nominal_atomic_percent": {"Al": 3.87, "In": 7.39, "O": 64.79, "Sn": 23.94}, "how_its_cells_were_made": "The learned potential PET-MAD-S 1.6 cooled 6 melts of about 100 atoms (starting temperature 3400 to 3700 K) at 75 to 81 K/ps, with its pressure corrected to DFT's, to 45% of their starting temperature, and then to 300 K in a few ps. VASP, in r²SCAN+rVV10 without spin, then relaxed each glass's atoms and volume at 0 K. Springs kept the hot anions from pairing. So fast a quench leaves more disorder than a real glass has, and the composition may really crystallise or unmix.", "cell": "Number 1 of 6. One cell's values scatter about the glass's.", "atoms_in_the_cell": {"Al": 4, "In": 8, "O": 66, "Sn": 24}, "structure": {"method": "A learned potential's quench, last relaxed in r²SCAN+rVV10 by our DFT code.", "cubic_cell_side_angstrom": 10.909, "positions_angstrom": {"Al": [[9.79, 6.32, 6.5], [1.84, 4.74, 1.63], [1.32, 6.56, 4.04], [5.95, 9.02, 8.46]], "In": [[5.22, 3.19, 5.77], [1.79, 8.18, 1.1], [10.03, 3.0, 7.2], [2.76, 8.16, 8.94], [1.47, 0.26, 9.31], [9.96, 8.14, 3.61], [8.15, 0.1, 9.56], [8.38, 3.69, 4.49]], "O": [[4.98, 3.34, 9.08], [6.58, 7.46, 0.77], [8.07, 6.88, 6.19], [1.2, 1.32, 0.2], [5.47, 5.0, 0.53], [2.97, 3.92, 0.4], [0.97, 7.33, 10.03], [5.55, 10.09, 9.81], [6.39, 4.97, 5.56], [7.74, 8.32, 3.59], [7.11, 2.88, 2.87], [9.14, 1.38, 0.09], [5.54, 6.03, 2.99], [3.91, 6.8, 10.26], [8.37, 9.2, 10.65], [3.12, 1.05, 8.23], [8.4, 1.88, 8.12], [9.8, 3.42, 2.76], [3.06, 0.12, 2.09], [3.88, 0.96, 10.65], [7.62, 0.31, 4.32], [8.29, 5.51, 3.45], [2.97, 9.05, 4.8], [10.76, 6.82, 5.07], [9.99, 7.94, 7.69], [6.69, 7.42, 8.82], [5.65, 7.51, 5.72], [9.27, 10.15, 2.41], [0.18, 5.55, 7.53], [9.22, 4.58, 6.19], [3.43, 3.55, 6.75], [9.36, 6.57, 9.92], [2.73, 6.14, 5.03], [0.35, 5.0, 0.62], [0.15, 1.01, 2.97], [10.15, 10.31, 8.96], [1.09, 3.62, 5.78], [9.22, 0.06, 6.32], [6.75, 1.64, 10.11], [10.01, 3.71, 9.26], [9.97, 2.17, 5.04], [7.3, 4.81, 8.86], [6.28, 10.38, 1.69], [4.39, 8.8, 7.69], [10.77, 9.65, 4.91], [0.18, 9.52, 0.45], [4.93, 2.14, 1.75], [2.01, 1.21, 4.91], [1.52, 9.7, 7.81], [5.48, 1.29, 7.1], [4.96, 0.61, 4.42], [8.21, 4.57, 0.5], [2.71, 9.5, 10.52], [7.17, 2.51, 5.65], [2.75, 6.25, 1.79], [4.03, 8.58, 1.76], [2.1, 4.73, 8.87], [4.57, 5.75, 7.78], [1.97, 3.1, 2.49], [0.56, 1.56, 7.7], [1.05, 7.95, 2.98], [4.39, 3.58, 3.94], [7.19, 10.1, 7.82], [2.27, 7.15, 7.24], [0.74, 5.14, 3.14], [9.42, 7.27, 1.69]], "Sn": [[4.66, 6.76, 1.29], [7.8, 8.87, 1.64], [4.99, 1.4, 9.03], [2.94, 2.0, 1.14], [6.26, 1.05, 3.0], [5.5, 4.0, 2.4], [3.19, 10.79, 4.05], [4.45, 10.13, 0.59], [3.75, 7.76, 6.04], [6.92, 6.65, 4.41], [0.55, 2.98, 3.86], [10.62, 9.68, 6.98], [7.42, 6.18, 10.35], [7.35, 0.77, 6.55], [9.63, 0.3, 4.29], [2.13, 5.18, 6.81], [2.21, 1.99, 6.72], [3.97, 4.85, 9.66], [8.19, 3.09, 9.87], [6.5, 6.02, 7.29], [9.64, 5.23, 1.91], [10.12, 8.44, 9.82], [0.22, 5.38, 9.55], [10.52, 0.43, 1.13]]}}, "density": {"method": "The volume that VASP's r²SCAN+rVV10 gave after the learned potential's quench.", "known_error": "It was 4% from the measured density (root mean square) in 45 oxide glasses and dense films.", "g_per_cm3": 6.31}, "thermal_conductivity": {"method": "Calculated by the harmonic theory of Allen and Feldman, in r²SCAN+rVV10 without spin, by our plane-wave PAW DFT code. That relaxed the cell's atoms again at its volume, to 0.003 eV/Å, and found its force constants by perturbation theory, at 500 eV and Γ. They were interpolated to 4×4×4 wavevectors, with the long-ranged forces of the Born charges. A mode's diffusivity sums its couplings to the others by the heat flux, and we gave that sum's delta function a Gaussian's standard deviation of 1.1 meV, which is four spacings of the lower half of the modes. The modes have Bose–Einstein statistics, and the structure is frozen at every temperature. Anharmonicity, the long free paths of sound waves, any electrons' heat and a film's interfaces are left out.", "known_error": "It usually reads low, and it failed its check on films. For about 55 bulk oxide glasses at room temperature, it gave a median 0.8 of the measured value, and 0.65 to 1.1 for eight in ten. About a quarter of those were measured as diffusivities, which we multiplied by our own heat capacities. For 19 oxide and nitride films the median was 0.8 too, but that range was 0.5 to 1.6, and it predicted the changes between one laboratory's films no better than assuming none. In–Zn and In–Ga–Zn oxides read 0.45 to 0.75, and no oxide of Hf or Zr could be checked. Other temperatures are nearly unchecked, and the cold values can be much lower still, as Si₃N₄'s was at 100 K.", "at_300_k_w_per_m_k": 0.77, "along_x_y_and_z_at_300_k_w_per_m_k": [0.771, 0.744, 0.794], "by_temperature_w_per_m_k": {"100 K": 0.41, "150 K": 0.55, "200 K": 0.649, "250 K": 0.72, "300 K": 0.77, "400 K": 0.832, "500 K": 0.866, "600 K": 0.887}}, "dielectric_response": {"method": "Perturbation theory in r²SCAN+rVV10 by our DFT code, on a shifted 2×2×2 mesh, with the ions' part from the harmonic modes at Γ. One soft mode can dominate that part in a cell.", "known_error": "These weren't themselves checked against measurements. In 356 oxide cells both constants were a median 2% above those of a method in VASP, whose static constant erred by about 25% against measured oxides. That one was 1.6 to 1.8 times too high for five of nine films with much La or Zr, and only 0.4 to 0.6 of the four highest measured constants, those of Nb₂O₅, SrTa₂O₆, LaLuO₃ and a bismuth borate.", "electronic_dielectric_constant": 4.19, "static_dielectric_constant": 14.4, "mean_born_charges_e": {"Al": 2.95, "In": 3.32, "O": -2.06, "Sn": 4.07}}, "run_times": ["r²SCAN+rVV10 relaxation, perturbation theory with a field and Allen–Feldman sums in our DFT code (102 atoms): 672 s on 16 vCPUs (AMD EPYC)."]}